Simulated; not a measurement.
{"formula": "Sc2NiIrIn4", "space_group": "Amm2", "property": "Mössbauer parameters", "of": {"nucleus": "193Ir"}, "method": {"name": "r²SCAN", "program": "dft", "known_error": "These runs use's own PAW data, which differ from the ground state's."}, "notes": ["Spin–orbit coupling is left out, which can move the gradients at and beside Ir and In. In our tests it moved some heavy elements' by next to nothing, and Bi's in Bi₂Se₃ by over half."], "structure": {"cell": {"a": 7.629, "b": 4.163, "c": 9.93}, "sites": [["Sc", "2a", 0, 0, 0], ["Sc", "2b", 0.5, 0, 0.1432], ["Ni", "2a", 0, 0, 0.2833], ["Ir", "2b", 0.5, 0, 0.8459], ["In", "4c", 0.1925, 0, 0.7078], ["In", "4c", 0.2909, 0, 0.427]], "relaxed_in": "r²SCAN", "starting_structure": "a calculated one from the Open Quantum Materials Database"}, "values": {"sites": {"Ir": {"isomer_shift_mm_per_s": 0.15, "quadrupole_splitting_mm_per_s": 1.06, "Vzz_1e21_V_per_m2": 6.8, "asymmetry": 0.28, "Vzz_axis": "along a"}}}, "ground_state": {"method": "r²SCAN", "program": "dft", "energy_above_hull_meV_per_atom": 50, "magnetic_order": "none"}, "notes_on_the_results": {"notes": ["The parameters are for atoms at rest. Velocities are for the γ ray of 73 keV. The splitting has the sign of eQVzz, for the ground level's tabulated quadrupole moment Q of +751 mb (Stone, IAEA, INDC(NDS)-0833, 2021).", "By Löwdin's projections in the DFT code, Ir's d orbitals hold 8.23 electrons, and dxy + dx²−y² − (dxz + dyz)/2 − dz² is +0.07, with z along the axis of Vzz. These counts move charge from anions to cations, so they compare only between sites with like neighbours, and to about 0.03 electron. A positive imbalance makes Vzz more positive, but uneven p orbitals, which aren't counted, often outweigh it.", "The isomer shift is against Ir metal, from the density at the nucleus by a straight line that is fitted to the measured shifts of 7 sites. So few sites make the known error itself unsure, and five of them are complex ions, which we calculated in salts of our own choice."]}, "run_times": {"this_property": ["r²SCAN single point with electric field gradients (8 atoms, 2,520 k-points): 76 s on 4 vCPUs (Intel Xeon).", "r²SCAN single point with electric field gradients on a coarser k-mesh as a check (8 atoms, 1,344 k-points): 1.8 min on 4 vCPUs (Intel Xeon).", "r²SCAN single point (8 atoms, 600 k-points): 52 s on 4 vCPUs (Intel Xeon).", "Together these used 16 vCPU-minutes."]}}